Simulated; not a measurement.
{"formula": "Ga2Te2S", "space_group": "Cc", "property": "band gap", "method": {"name": "HSE06, without phonons or spin–orbit coupling, but for the values that name the coupling", "program": "dft", "known_error": "In our tests on 150 semiconductors to which it gave 1 to 4 eV, HSE06 missed the measured gap by 0.3 eV on average, and was up to about 1 eV too narrow in ionic ones."}, "notes": ["The change that spin–orbit coupling makes to the gap is from HSE06 made self-consistent with it.", "In our tests on 16 gaps under 4 eV, HSE06 with the coupling was 0.2 eV narrower than measured on average, and it can be 1 eV narrower in an ionic crystal.", "Coordinates of k are in the reciprocal axes of the conventional cell."], "values": {"band_gap_eV": 1.74, "gap_type": "direct", "valence_top_at": "Γ", "conduction_bottom_at": "Γ", "least_direct_gap_eV": 1.74, "band_gap_with_spin_orbit_eV": 1.6, "gap_type_with_spin_orbit": "indirect, but nearly direct", "least_direct_gap_with_spin_orbit_eV": 1.61}, "structure": {"cell": {"a": 12.02, "b": 7.522, "c": 7.362, "beta": 120.33}, "sites": [["Ga", "4a", 0, 0.0523, 0], ["Ga", "4a", 0.1761, 0.4029, 0.5117], ["Te", "4a", 0.0285, 0.3959, 0.1026], ["Te", "4a", 0.2111, 0.1152, 0.7153], ["S", "4a", 0.3703, 0.4449, 0.1327]], "relaxed_in": "r²SCAN+rVV10", "starting_structure": "a calculated one from the Open Quantum Materials Database"}, "ground_state": {"method": "r²SCAN+rVV10", "program": "dft", "energy_above_hull_meV_per_atom": 52, "band_gap_eV": 1.31, "band_gap_with_spin_orbit_eV": 1.19, "magnetic_order": "none"}, "notes_on_the_results": {"notes": ["The valence bands are as high at a point near k = (0, 0.22, 0), to within 0.01 eV.", "The remaining notes are on the crystal's structure and ground state.", "Another structure of this formula, one from OQMD in space group Cc too but with its atoms arranged differently, lies 19 meV per atom below the crystal."]}, "run_times": {"this_property": ["HSE06 single point with band energies, 2 runs (10 atoms, bands at 3 k-points): 49 s (16 k-points) and 58 s (60 k-points) on 16 vCPUs (Intel Xeon).", "HSE06+SOC single point with band energies (10 atoms, 16 k-points, bands at 3 k-points): 1.7 min on 16 vCPUs (AMD EPYC).", "Together these used 55 vCPU-minutes."]}}